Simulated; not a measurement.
{"formula": "BaP3", "space_group": "C2/m", "property": "point defect", "of": {"defect": "S on P's site", "site": ["P", "8j", 0.0839, 0.2669, 0.7095]}, "method": {"name": "HSE06 supercell at one k-point, with the atoms held where r²SCAN+rVV10 left them after a search in PBEsol, and corrected for its size", "program": "VASP 6.6.1, with our DFT code for the band gap and the permittivities, and pydefect 0.10.1 for the correction", "known_error": "Twenty donors' levels were 0.13 eV from measured ones on average, but the eight deeper than 0.1 eV were 0.3 off and the worst 1.2."}, "notes": ["Only the nearest neighbours are listed, so longer bonds may be left out."], "caution": "Some of these results are doubtful; see the notes after them.", "structure": {"cell": {"a": 11.673, "b": 7.664, "c": 4.764, "beta": 112.63}, "sites": [["Ba", "4i", 0.1729, 0, 0.3139], ["P", "4i", 0.4079, 0, 0.0194], ["P", "8j", 0.0839, 0.2669, 0.7095]], "relaxed_in": "r²SCAN+rVV10", "starting_structure": "a calculated one from the Materials Project"}, "values": {"host_band_gap_eV": 1.17, "stable_charges": [1, -1], "further_charges_may_be_stable": true, "transition_levels": [{"charges": "+1/-1", "above_valence_band_eV": 0.97, "below_conduction_band_eV": 0.19}]}, "ground_state": {"method": "r²SCAN+rVV10", "program": "our DFT code", "energy_above_hull_meV_per_atom": 0, "magnetic_order": "none"}, "notes_on_the_results": {"notes": ["Charges from +1 to −1 were calculated, in a supercell of 48 atoms whose images lie 9.5 Å apart. There, at one mean-value k-point, away from Γ, VASP relaxed ten defect structures with PBEsol, and then, with r²SCAN+rVV10, the best at each charge that the defect held. A relaxation stops, often at its first step in the second functional, once it is predicted to gain under 4 meV more in the first or 8 meV in the second, and that gain is counted. One that runs out of steps may have up to 50 meV left. The size correction (after Kumagai and Oba) uses a static permittivity of 12.2 to 15.1 by axis. Of two sites it is on the one that is lowest at a charge of +1, by 0.77 eV in PBEsol. Its other charges were started only there, and on another site its levels may differ.", "VASP then ran HSE06 on three of the defect's structures and on the perfect cell, with the atoms held. Those are the states that were stable in r²SCAN or might become so, and the hybrid hasn't tested any other charge. The valence-band top is the perfect cell's highest level, moved by r²SCAN's step from its k-point to the true top, and the gap of 1.2 eV is HSE06's by our DFT code.", "As the Fermi level rises through the gap, the defect's charge goes from +1 to −1. (+1/−1) lies 0.97 eV above the valence-band top and 0.19 eV below the conduction-band bottom. It takes more than one electron at once, but there the charge 0 lies 0.10 eV higher, so near that a negative U isn't shown.", "Counting from the valence-band top, the study from r²SCAN+rVV10's energies, in the same gap, has (+1/−1) at 0.95 eV.", "At a charge of +1, it has 2 P at 2.18 Å, where P had 2 P at 2.19 Å. At a charge of −1, it has 1 P at 2.13 Å, where P had 2 P at 2.19 Å, and lies 0.5 Å off the site.", "The remaining notes are on the crystal's structure and ground state.", "At its size, the gap in r²SCAN+rVV10 is typically 20 to 40% too narrow, by our tests, and can be under half the real one."]}, "run_times": {"this_property": ["Our DFT code, r²SCAN single point, 2 runs (8 atoms): 3 s (45 k-points) and 5 s (192 k-points) on 4 vCPUs (AMD EPYC).", "Our DFT code, r²SCAN single point with band energies (8 atoms, 120 k-points, bands at 188 k-points): 5 s on 16 vCPUs (AMD EPYC).", "Our DFT code, r²SCAN single point with band energies, 4 runs (8 atoms): from 4 s (120 k-points, bands at 17 k-points) to 5 s (96 k-points, bands at 4 k-points) on 4 vCPUs (AMD EPYC), summing to 19 s.", "Our DFT code, HSE06 single point with band energies (8 atoms, 90 k-points, bands at 4 k-points): 1.9 min on 16 vCPUs (Intel Xeon).", "Our DFT code, r²SCAN DFPT Γ-point phonons, permittivity and Born charges with their ground state (8 atoms, 120 k-points, further k-points of its own for the field's response): 40 s on 16 vCPUs (Intel Xeon).", "pydefect, finite-size charge corrections, 14 runs: 2 to 3 s each on 4 vCPUs (AMD EPYC), summing to 37 s.", "Its runs, timed or not, include those on the perfect crystal, and the semilocal search for the defect's structures."]}}